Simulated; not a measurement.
{"formula": "RbKUS4", "space_group": "Cmcm", "property": "electric field gradients and quadrupole couplings", "method": {"name": "r²SCAN+rVV10", "program": "dft", "known_error": "In our tests on 74 crystals, 83 quadrupole couplings of various elements lay typically 10% from the measured ones, and within 25% four times in five, though small ones can be far off."}, "notes": ["The gradients are for atoms at rest. Vzz is the tensor's principal value of largest size. A coupling is the size of eQVzz/h, for the isotope's tabulated quadrupole moment Q (Stone, IAEA, INDC(NDS)-0833, 2021). A site's number counts its element's sites in the structure's order.", "Spin–orbit coupling is left out, which can move the gradients at and beside U. In our tests it moved some heavy elements' by next to nothing, and Bi's in Bi₂Se₃ by over half.", "The remaining notes are on the crystal's structure and ground state.", "The ground state's two gaps alone don't show whether spin–orbit coupling has inverted the bands.", "With spin–orbit coupling a gap in r²SCAN+rVV10 is usually too narrow, unless the bands are inverted, so it needn't be nearer the real one than the gap without."], "caution": "Some of these results are doubtful; see the notes after them.", "values": {"sites": {"Rb": {"Vzz_1e21_V_per_m2": -0.96, "asymmetry": 0.15, "isotope": "87Rb", "quadrupole_coupling_size_MHz": 3.11, "highest_NQR_line_MHz": 1.56}, "K": {"Vzz_1e21_V_per_m2": -0.39, "asymmetry": 0.12, "Vzz_axis": "along b (towards a neighbouring S)", "isotope": "39K", "quadrupole_coupling_size_MHz": 0.562, "highest_NQR_line_MHz": 0.282}, "U": {"Vzz_1e21_V_per_m2": null}, "S1": {"Vzz_1e21_V_per_m2": -0.59, "asymmetry": 0.88, "isotope": "33S", "quadrupole_coupling_size_MHz": 0.99, "highest_NQR_line_MHz": 0.556}, "S2": {"Vzz_1e21_V_per_m2": -0.76, "asymmetry": 0.65, "isotope": "33S", "quadrupole_coupling_size_MHz": 1.27, "highest_NQR_line_MHz": 0.678}, "S3": {"Vzz_1e21_V_per_m2": -2.36, "asymmetry": 0.9, "isotope": "33S", "quadrupole_coupling_size_MHz": 3.96, "highest_NQR_line_MHz": 2.23}}}, "structure": {"cell": {"a": 7.28, "b": 16.03, "c": 7.28}, "sites": [["Rb", "4c", 0, 0.1038, 0.25], ["K", "4c", 0, 0.3921, 0.25], ["U", "4c", 0, 0.7485, 0.25], ["S", "4c", 0, 0.5957, 0.25], ["S", "4c", 0, 0.9006, 0.25], ["S", "8d", 0.25, 0.25, 0]], "relaxed_in": "r²SCAN+rVV10", "starting_structure": "a calculated one from the Alexandria database"}, "ground_state": {"method": "r²SCAN+rVV10", "program": "dft", "energy_above_hull_meV_per_atom": 55, "magnetic_order": "none"}, "notes_on_the_results": {"notes": ["In 10²¹ V/m², Vzz comes out as −16.6 (asymmetry 0.00) at U. That isn't given as a value, since the f shell may be partly filled, and this calculation can't be relied on for which of its orbitals are filled.", "Where the asymmetry is near 1, Vzz's sign and axis say little.", "The remaining notes are on the crystal's structure and ground state.", "At its size, the gap in r²SCAN+rVV10 is typically 20 to 40% too narrow, by our tests, and can be under half the real one."]}, "run_times": {"this_property": ["r²SCAN+rVV10 single point with electric field gradients (14 atoms, 90 k-points): 94 s on 4 vCPUs (Intel Xeon)."]}}